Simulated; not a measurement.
{"formula": "Sn5O(PO4)6", "space_group": "R-3", "property": "refractive index and optical absorption", "method": {"name": "r²SCAN by independent particles, moved to HSE06's gap, without excitons, local fields, phonons or spin–orbit coupling", "program": "dft", "known_error": "In our tests on 54 crystals with direct gaps over 1.2 eV, it missed the refractive index measured below the gap by 3% on average, while Abbe numbers were about a quarter too high, and absorption near the edge was often only half the measured."}, "notes": ["The remaining notes are on the crystal's structure and ground state.", "The gap in r²SCAN is typically 20 to 30% too narrow, by our tests."], "values": {"refractive_index_at_long_wavelengths": 1.59, "electronic_permittivity": 2.54, "refractive_index_at_589_nm": 1.61, "birefringence_at_long_wavelengths": 0.0, "birefringence_at_589_nm": 0.001, "abbe_number": 53, "onset_of_direct_absorption_at_1_per_μm_eV": 5.16, "onset_above_band_gap_eV": 0.45, "onset_of_direct_absorption_at_10_per_μm_eV": 5.54, "direct_absorption_at_589_nm_per_μm": 0, "efficiency_of_an_ideal_solar_cell_0.5_μm_thick_by_direct_absorption_percent": 0.0}, "structure": {"cell": {"a": 8.389, "c": 26.364}, "sites": [["Sn", "3a", 0, 0, 0], ["Sn", "6c", 0, 0, 0.1739], ["Sn", "6c", 0, 0, 0.4287], ["P", "18f", 0.0269, 0.2939, 0.9103], ["O", "3b", 0, 0, 0.5], ["O", "18f", 0.0363, 0.8027, 0.4035], ["O", "18f", 0.0858, 0.8661, 0.7805], ["O", "18f", 0.087, 0.8587, 0.1285], ["O", "18f", 0.0848, 0.2278, 0.9566]], "relaxed_in": "r²SCAN", "starting_structure": "a calculated one from the Materials Project"}, "ground_state": {"method": "r²SCAN", "program": "dft", "energy_above_hull_meV_per_atom": 58, "magnetic_order": "none"}, "notes_on_the_results": {"notes": ["Every transition is moved up by 1.20 eV, which makes the least direct gap 4.71 eV, as in HSE06. That is also its band gap.", "The transition across r²SCAN's least direct gap, at Γ, is forbidden or nearly so: its Kane energy 2|p|²/m is under 0.01 eV. The first transition at that point whose mean Kane energy is 1 eV or more lies 1.64 eV higher.", "Direct absorption that is under 1 per μm, but can still matter in a thick piece, begins at the least direct gap of 4.71 eV.", "Some polarisation reaches 1 per μm at 5.12 eV, and at 5.21 eV all of them do, a spread of 0.09 eV. By axis, it is first reached at 5.21 eV across c and 5.12 eV along c.", "Up to 12 eV, the mean ε₂, smoothed by 0.1 eV, has 5 peaks, of which the lowest in energy and the most prominent are 0.49 at 5.6 eV, 0.75 at 6.2 eV, 0.80 at 6.7 eV and 1.3 at 7.6 eV.", "The onsets share the error of HSE06's gap. In our tests on crystals other than halides to which it gave 4 to 6 eV, HSE06 missed 14 measured band gaps by 0.4 eV on average, nearly always too narrow, and 28 edges of absorption by as much, either way."]}, "run_times": {"this_property": ["HSE06 single point with band energies (36 atoms, 16 k-points, bands at 2 k-points): 25 s on 16 vCPUs (AMD EPYC).", "r²SCAN single point with independent-particle optics (36 atoms, 50 k-points, 237 bands, k·p interpolation between the k-points): 34 s on 16 vCPUs (AMD EPYC).", "r²SCAN single point with independent-particle optics (36 atoms, 50 k-points, 1 k-point for the optics, 64 empty bands): 17 s on 16 vCPUs (AMD EPYC).", "Together these used 20 vCPU-minutes."]}}